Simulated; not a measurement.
{"formula": "PtIr2(NH3)10Cl10", "space_group": "C2/m", "property": "Mössbauer parameters", "of": {"nucleus": "193Ir"}, "method": {"name": "r²SCAN+rVV10", "program": "dft", "known_error": "These runs use's own PAW data, which differ from the ground state's."}, "notes": ["Spin–orbit coupling is left out, which can move the gradients at and beside Pt and Ir. In our tests it moved some heavy elements' by next to nothing, and Bi's in Bi₂Se₃ by over half.", "The remaining notes are on the crystal's structure and ground state.", "With spin–orbit coupling a gap in r²SCAN+rVV10 is usually too narrow, so it needn't be nearer the real one than the gap without."], "caution": "The crystal's structure or ground state is in some doubt; see the notes after the results.", "structure": {"cell": {"a": 11.046, "b": 7.831, "c": 13.309, "beta": 99.86}, "sites": [["Pt", "2a", 0, 0, 0], ["Ir", "4i", 0.3296, 0, 0.6991], ["N", "4i", 0.5039, 0, 0.7867], ["N", "8j", 0.1138, 0.3114, 0.3942], ["N", "8j", 0.2329, 0.315, 0.2093], ["H", "4i", 0.4304, 0, 0.2596], ["H", "8j", 0.0196, 0.3967, 0.834], ["H", "8j", 0.0232, 0.2777, 0.378], ["H", "8j", 0.1293, 0.35, 0.4689], ["H", "8j", 0.1802, 0.2977, 0.1391], ["H", "8j", 0.1631, 0.201, 0.3927], ["H", "8j", 0.1817, 0.1515, 0.8038], ["H", "8j", 0.2582, 0.3015, 0.7556], ["Cl", "4g", 0, 0.2958, 0], ["Cl", "4i", 0.0084, 0, 0.1774], ["Cl", "4i", 0.1308, 0, 0.5987], ["Cl", "4i", 0.2146, 0, 0.0232], ["Cl", "4i", 0.3182, 0, 0.3773]], "relaxed_in": "r²SCAN+rVV10", "starting_structure": "a measured one from the Crystallography Open Database"}, "values": {"sites": {"Ir": {"isomer_shift_mm_per_s": -1.47, "quadrupole_splitting_mm_per_s": 1.73, "Vzz_1e21_V_per_m2": 11.2, "asymmetry": 0.04, "Vzz_axis": "towards a neighbouring N"}}}, "ground_state": {"method": "r²SCAN+rVV10", "program": "dft", "energy_above_hull_meV_per_atom": 24, "magnetic_order": "none"}, "notes_on_the_results": {"notes": ["The parameters are for atoms at rest. Velocities are for the γ ray of 73 keV. The splitting has the sign of eQVzz, for the ground level's tabulated quadrupole moment Q of +751 mb (Stone, IAEA, INDC(NDS)-0833, 2021).", "By Löwdin's projections in the DFT code, Ir's d orbitals hold 7.55 electrons, and dxy + dx²−y² − (dxz + dyz)/2 − dz² is −0.01, with z along the axis of Vzz. These counts move charge from anions to cations, so they compare only between sites with like neighbours, and to about 0.03 electron. A positive imbalance makes Vzz more positive, but uneven p orbitals, which aren't counted, often outweigh it.", "The isomer shift is against Ir metal, from the density at the nucleus by a straight line that is fitted to the measured shifts of 7 sites. So few sites make the known error itself unsure, and five of them are complex ions, which we calculated in salts of our own choice.", "The remaining notes are on the crystal's structure and ground state.", "In our tests on crystals of molecules, so narrow a gap in r²SCAN+rVV10 was typically 25 to 40% narrower than HSE06's."]}, "run_times": {"this_property": ["r²SCAN+rVV10 single point with electric field gradients (53 atoms, 72 k-points): 97 s on 4 vCPUs (Intel Xeon).", "r²SCAN+rVV10 single point (53 atoms, 72 k-points): 29 s on 16 vCPUs (Intel Xeon).", "Together these used 14 vCPU-minutes."]}}